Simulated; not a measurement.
{"material": "Pm-3m Ti₃AlC(100) on Fm-3m Ag(100)", "family": "joints between two conductors", "design": {"substrate": "Ag", "film": "Ti3AlC", "fit": 1}, "method": "One abrupt interface between two stoichiometric slabs in vacuum, at 0 K, with the film strained to the substrate. Indices are on the axes of each space group's standard setting. Each crystal was relaxed beforehand in r²SCAN+rVV10 in VASP. The learned potential PET-MAD ranked its faces and endings, and with D3 chose the arrangement, and but for magnetic metals and some other magnets set the film's thinning and inner displacements and each slab's far face, which DFT holds as they are. r²SCAN+rVV10 in our DFT code (PAW, 480 eV, dipole correction) relaxed up to 6 Å on each side of the interface, and the same atoms of each slab alone, for up to three pairs of endings. The values are those of the pair with the highest work of separation less the cost of its two cuts, which is the potential's less what the bare slabs gain in DFT.", "check_against_measurements": {"summary": "The works were compared with published values for 30 pairs. The 6 pairs of solid elements, whose values rest on estimated surface energies, were 0.27 J/m² off (root mean square), but the 24 of a metal on a carbide, nitride or boride, mostly measured as liquid drops and then raised by 28% (the median by which the solid metals' calculated surface energies exceed their liquids' measured surface tensions), were 1.3 J/m² too high on average, and their differences hardly beat predicting none (1.15 against 1.26 J/m²). The work functions of 41 faces, nearly all of elements, were 0.31 eV off, and 0.11 eV too low on average. Works between other compounds, and the distance, are unchecked. About a fifth of the library was added after this comparison: most of its magnets, ordered alloys and semimetals, every crystal of over 24 atoms, and those with Pr, Nd or a noble gas.", "properties": {"work of separation": {"bar": "missed, with an error in a change of 1.18 J/m², against a bar of 0.45 and 1.44 for predicting no change", "least_change_taken_as_resolved": "1.45 J/m²"}, "contact potential": {"bar": "missed, with an error in a change of 0.41 eV, against a bar of 0.30 and 0.82 for predicting no change", "least_change_taken_as_resolved": "0.45 eV"}}}, "warnings": ["Nothing tests how far the two crystals would react in time, or whether this interface could be grown. Other faces, endings or oxygen contents can give very different values."], "substrate": {"formula": "Ag", "space_group": "Fm-3m", "lattice_lengths_A": [4.083, 4.083, 4.083], "face": "(100)", "cells_in_the_ending": 1, "outer_planes_before_relaxing": "Ag, Ag at 2.0 Å", "bare_work_function_eV": 4.34}, "film": {"formula": "Ti3AlC", "space_group": "Pm-3m", "lattice_lengths_A": [4.163, 4.163, 4.163], "face": "(100)", "cells_in_the_ending": 1, "outer_planes_before_relaxing": "TiAl, Ti₂C at 2.1 Å", "on_the_relaxed_bare_face": "each element's outermost atom lies at a depth of 0.0 Å for Ti, 0.1 Å for Al and 2.1 Å for C", "note": "The lattice lengths are the unstrained crystal's, and the bare levels the strained film's.", "bare_work_function_eV": 3.95}, "fit": "1 cell of Ti₃AlC(100) on 2 of Ag(100), with [001] along [001], in 16.7 Å² and 27 atoms; the film is strained by −1.9% and −1.9% in the plane and +1.5% along its normal", "values": {"work_of_separation_J_per_m2": 2.88, "shortest_distance_across_A": 2.83, "contact_potential_eV": -0.38}, "standard_errors": {}, "definitions": {"work_of_separation_J_per_m2": "The energy to part the interface into two relaxed slabs, with the film still strained.", "shortest_distance_across_A": "The shortest distance between an atom of the substrate and one of the film.", "contact_potential_eV": "The film's work function less the substrate's, on the bare faces that join."}, "search": ["the learned potential PET-MAD, with D3's dispersion, relaxed 32 placings of 2 pairs of endings, and has a work of separation of 3.17 J/m² for this one", "Ti₃AlC ends, before relaxing and in one cell of its face, in TiAl, Ti₂C at 2.1 Å"], "other_endings": ["in the same DFT with Ti₃AlC ending in Ti₂C, TiAl at 2.1 Å, which ranks 0.28 J/m² behind: contact potential +0.04 eV and work of separation 2.61 J/m², with a bare work function of 4.38 eV for Ti₃AlC and C–Ag nearest across (its joined cell's furthest atom, of Ag, moved 0.09 Å)"], "bonding": "shortest distance across 2.83 Å (Ti–Ag, the film's atom first); contacts within 1.17 times their covalent radii and 0.7 Å of both atoms' shortest: Ti–Ag 24.0 per nm² at 2.83–2.84 Å, Al–Ag 24.0 per nm² at 2.86 Å", "structure": {"cell_A": [[2.887, 2.887, 0.0], [-2.887, 2.887, 0.0], [0.0, 0.0, 35.84]], "symbols": "Ag Ag Ag Ag Ag Ag Ag Ag Ag Ag Ag Ag Ti Ti C Ti Al Ti Ti C Ti Al Ti Ti C Ti Al", "substrate_atoms": 12, "positions_from_the_learned_potential_A": [[1.44, 1.45, 6.54], [2.89, 2.89, 8.55], [1.44, 1.45, 10.59], [0.0, 0.0, 12.62], [-1.44, 4.33, 14.64], [0.0, 5.77, 16.7], [1.44, 4.33, 6.54], [-0.0, 2.89, 8.55], [-1.44, 1.45, 10.59], [0.0, 2.89, 12.62], [-1.44, 1.44, 14.66], [0.0, 2.88, 16.7], [0.0, 5.77, 28.99], [0.0, 2.88, 28.99], [1.45, 4.32, 29.3], [1.44, 4.32, 27.02], [-1.44, 4.32, 27.05], [0.0, 5.77, 24.93], [0.0, 2.88, 24.93], [1.44, 4.32, 24.94], [1.45, 4.32, 22.85], [-1.44, 4.32, 22.85], [0.0, 5.77, 20.73], [0.0, 2.88, 20.73], [1.44, 4.32, 20.77], [1.45, 4.33, 18.71], [-1.44, 4.33, 18.67]], "relaxed_positions_A": [[1.44, 1.45, 6.54], [2.89, 2.89, 8.55], [1.44, 1.45, 10.59], [0.0, 0.0, 12.62], [-1.44, 4.33, 14.62], [0.0, 5.77, 16.69], [1.44, 4.33, 6.54], [-0.0, 2.89, 8.55], [-1.44, 1.45, 10.59], [0.0, 2.89, 12.62], [-1.44, 1.44, 14.65], [0.0, 2.89, 16.69], [0.0, 5.77, 28.99], [0.0, 2.89, 29.0], [1.45, 4.33, 29.31], [1.45, 4.33, 27.03], [-1.44, 4.33, 27.06], [0.0, 5.77, 24.94], [0.0, 2.88, 24.94], [1.44, 4.33, 24.95], [1.45, 4.33, 22.84], [-1.44, 4.33, 22.84], [0.0, 5.77, 20.72], [0.0, 2.88, 20.72], [1.44, 4.33, 20.74], [1.44, 4.33, 18.66], [-1.44, 4.33, 18.69]], "largest_force_eV_per_A": 0.013}, "run_times": ["structure search with the learned potential PET-MAD and D3 (27 atoms): 84 s on 16 vCPUs (AMD EPYC).", "r²SCAN+rVV10 relaxation of a slab in our DFT code, 5 runs (12 to 27 atoms): 14 to 65 s each on 16 vCPUs (AMD EPYC).", "r²SCAN+rVV10 single point of a slab in our DFT code, 5 runs (12 to 27 atoms): 7 to 49 s each on 16 vCPUs (AMD EPYC)."]}